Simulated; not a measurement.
{"material": "amorphous Sb₅₇Te₄₃", "family": "selector and phase-change alloys", "design": {"base": "Te", "second": "Sb", "second_percent": 57, "third": null, "third_percent": 0, "fourth": null, "fourth_percent": 0}, "nominal_atomic_percent": {"Sb": 57.0, "Te": 43.0}, "method": "One cell of this glass, which learned potentials quenched from the melt and DFT then relaxed. One cell's values scatter about the glass's. The melts were cooled under a load, which was chosen to bring six trial glasses near their measured densities. So fast a quench leaves more disorder than a real glass has, and the composition may really crystallise or unmix. VASP then calculated the cells in r²SCAN+rVV10 at one k-point, without spin. A cell counts as relaxed if no force is over 0.15 eV/Å. A learned potential proposes how the ions follow a strain or a field, and directions in which it slides are pinned. That can leave one cell's modulus a fifth too high. The moduli are Voigt's averages, an upper bound. Neighbours are counted within 0.4 Å of the sum of their covalent radii but not across four-membered rings, and their means are over the atoms. The mean bond length averages each kind of bond's median. The formation energy is from the elements' crystals and molecules, whose runs had their own cutoff and k-meshes, with no correction. The electrons' responses are plain r²SCAN's. The spectrum is of independent electrons on a finer mesh, with the empty bands raised by HSE06's shift. Tauc's line is fitted where α is 100,000 to 400,000 per cm. The index is at 1550 nm, from that spectrum alone. The index leaves out the defects' absorption, below the Tauc gap or under 0.25 eV in r²SCAN. A nearly gapless cell's index can be a fifth from the others'.", "check_against_measurements": {"summary": "Against measurements on chalcogenide films and glasses, this method's mean error, and its root-mean-square error in a change, were: density 3% low and 4% (32 cases, and 1 with no value); Young's modulus 14% low and 20% (32 cases); index 7% high and 11% (18 cases); dielectric constant κ 4% high and 24% (8 cases, and 2 with no value); Tauc gap 22% low and 29% (27 cases). Over amorphous materials of all sorts, they were 1% high and 2% for 50 bond lengths, and 1% high and 13% for 53 coordination numbers. Between like materials the Tauc gap did no better than predicting no change. There were too few cases to judge dielectric constant κ. No formation energy or thermal conductivity was compared.", "properties": {"density": {"bar": "met", "least_change_taken_as_resolved": "10%"}, "Young's modulus": {"bar": "missed, with an error in a change of 20%, against a bar of 13% and 44% for predicting no change", "least_change_taken_as_resolved": "22%"}, "refractive index": {"bar": "missed, with an error in a change of 11%, against a bar of 3.5% and 22% for predicting no change", "least_change_taken_as_resolved": "13%"}, "mean bond length": {"bar": "missed, with an error in a change of 2.7% among films, against a bar of 2% and 22% for predicting no change", "least_change_taken_as_resolved": "4%"}, "mean coordination number": {"bar": "missed, with an error in a change of 13% (15% among films), against a bar of 10% and 69% for predicting no change", "least_change_taken_as_resolved": "17%"}}, "failed": {"Tauc gap, between like materials": "an error in a change of 29%, against a bar of 9% and 24% for predicting no change"}}, "atoms_in_the_cell": {"Sb": 58, "Te": 44}, "density_g_per_cm3": 5.995, "youngs_modulus_gpa": 26.221, "mean_coordination": 2.804, "mean_bond_length_angstrom": 2.916, "formation_energy_ev_per_atom": 0.046, "bulk_modulus_gpa": 19.349, "shear_modulus_gpa": 10.29, "failures": [], "structure_from_the_learned_potential": {"cubic_cell_side_angstrom": 14.984, "positions_angstrom": {"Sb": [[9.626, 9.047, 4.866], [2.77, 5.641, 14.327], [11.554, 4.107, 1.49], [3.874, 12.211, 4.775], [13.415, 4.259, 14.09], [5.404, 9.336, 9.281], [14.835, 3.399, 7.551], [5.95, 0.229, 7.187], [4.246, 13.045, 8.147], [3.284, 3.234, 6.277], [7.118, 5.706, 14.892], [1.079, 14.616, 6.8], [11.982, 7.559, 11.8], [9.489, 13.483, 0.554], [10.146, 0.832, 8.503], [2.485, 13.668, 13.593], [8.122, 7.188, 2.285], [1.338, 1.662, 14.726], [9.391, 5.852, 10.206], [14.657, 12.382, 8.078], [5.967, 5.965, 8.414], [7.783, 0.413, 2.795], [11.1, 8.472, 8.565], [0.559, 7.925, 9.41], [10.655, 10.889, 6.873], [4.681, 5.213, 1.461], [1.746, 0.437, 2.399], [9.979, 1.56, 4.332], [2.52, 8.38, 0.349], [2.55, 0.189, 9.265], [9.353, 13.205, 11.651], [13.219, 12.339, 12.3], [5.528, 11.95, 10.567], [9.833, 8.96, 13.764], [6.831, 9.387, 5.577], [3.547, 9.815, 6.321], [0.868, 9.206, 13.089], [6.385, 11.362, 3.569], [0.722, 4.279, 0.869], [6.368, 0.351, 14.554], [11.123, 11.47, 14.195], [5.85, 2.398, 3.451], [7.415, 3.743, 9.619], [13.581, 0.714, 10.486], [3.488, 2.881, 12.764], [3.584, 5.199, 9.911], [4.096, 0.738, 4.971], [8.098, 2.087, 12.946], [3.564, 6.813, 4.964], [11.045, 5.241, 5.467], [7.401, 13.621, 5.056], [12.26, 7.343, 3.881], [7.593, 9.557, 0.595], [2.415, 11.077, 2.548], [7.1, 7.703, 11.123], [12.777, 10.364, 1.28], [12.412, 4.861, 8.571], [12.399, 12.504, 3.194]], "Te": [[0.723, 2.721, 10.154], [10.098, 13.81, 5.741], [13.71, 1.292, 13.786], [3.777, 13.542, 1.204], [14.051, 1.267, 3.766], [10.4, 0.292, 13.362], [9.853, 10.978, 2.676], [1.426, 8.835, 4.493], [1.766, 5.919, 7.711], [0.461, 13.068, 3.368], [9.035, 4.363, 3.701], [13.408, 10.019, 10.626], [5.738, 8.271, 13.84], [13.461, 0.698, 7.505], [0.294, 7.675, 1.937], [3.166, 7.843, 11.018], [4.453, 2.423, 0.799], [13.688, 7.561, 14.134], [11.853, 1.092, 2.075], [11.303, 2.661, 10.445], [4.607, 2.269, 8.917], [7.56, 10.944, 7.879], [10.918, 7.056, 1.342], [10.041, 5.486, 12.934], [13.223, 10.912, 5.419], [13.464, 4.682, 3.658], [2.23, 4.567, 3.843], [13.383, 7.505, 7.158], [13.936, 5.658, 10.852], [11.569, 13.195, 9.856], [9.132, 6.934, 7.073], [7.84, 14.959, 10.001], [5.061, 8.037, 2.868], [8.675, 2.8, 7.078], [8.605, 3.107, 0.57], [5.874, 4.41, 12.216], [4.577, 0.202, 12.245], [1.847, 10.557, 8.485], [7.205, 12.558, 14.16], [5.747, 4.681, 5.852], [3.72, 11.245, 12.717], [0.683, 13.346, 10.727], [8.925, 9.851, 11.229], [0.07, 11.478, 14.673]]}}, "structure_relaxed_by_dft": {"cubic_cell_side_angstrom": 15.199, "positions_angstrom": {"Sb": [[9.718, 9.084, 4.879], [2.82, 5.632, 14.58], [11.789, 4.148, 1.542], [3.953, 12.249, 5.017], [13.675, 4.116, 14.309], [5.653, 9.874, 9.151], [14.962, 3.416, 7.684], [5.987, 0.408, 7.359], [4.228, 13.433, 8.248], [3.319, 3.359, 6.251], [7.326, 5.7, 15.076], [1.177, 14.907, 7.042], [12.121, 7.584, 12.029], [9.726, 13.57, 0.619], [10.216, 0.896, 8.611], [2.656, 13.812, 13.856], [8.297, 7.2, 2.224], [1.435, 1.583, 15.027], [9.19, 6.084, 10.641], [14.97, 12.634, 8.249], [5.975, 6.062, 8.634], [8.013, 0.427, 2.885], [11.351, 8.519, 8.571], [0.528, 8.02, 9.42], [10.862, 10.922, 6.852], [4.832, 5.29, 1.441], [1.668, 0.324, 2.545], [10.224, 1.602, 4.402], [2.535, 8.379, 0.354], [2.58, 0.309, 9.529], [9.441, 13.476, 11.819], [13.345, 12.443, 12.277], [5.537, 12.366, 10.649], [9.809, 9.112, 13.894], [6.943, 9.697, 5.542], [3.85, 9.864, 6.677], [0.861, 9.264, 13.346], [6.505, 11.801, 3.676], [0.784, 4.195, 0.915], [6.471, 0.38, 14.794], [11.213, 11.566, 14.251], [6.058, 2.459, 3.476], [7.442, 3.862, 9.838], [13.744, 0.792, 10.671], [3.461, 2.974, 12.948], [3.536, 5.322, 10.09], [4.224, 0.869, 5.023], [8.255, 2.111, 13.193], [3.642, 7.033, 5.065], [11.206, 5.305, 5.549], [7.54, 13.987, 5.234], [12.404, 7.387, 3.924], [7.65, 9.594, 0.61], [2.523, 11.174, 2.694], [6.906, 7.878, 11.368], [12.972, 10.479, 1.05], [12.588, 4.923, 8.64], [12.436, 12.517, 3.104]], "Te": [[0.61, 2.823, 10.335], [10.289, 13.96, 5.699], [14.003, 1.212, 14.006], [3.876, 13.67, 1.206], [14.298, 1.2, 3.853], [10.538, 0.26, 13.625], [9.887, 11.072, 2.624], [1.383, 8.961, 4.475], [1.783, 5.941, 7.818], [0.461, 13.094, 3.367], [9.193, 4.402, 3.816], [13.642, 10.083, 10.792], [5.779, 8.315, 14.019], [13.713, 0.697, 7.658], [0.37, 7.837, 2.105], [3.075, 8.014, 10.97], [4.572, 2.489, 0.956], [13.937, 7.526, 14.271], [12.073, 1.066, 2.15], [11.445, 2.706, 10.509], [4.48, 2.406, 8.967], [7.73, 11.344, 7.881], [11.13, 7.095, 1.32], [10.42, 5.352, 13.05], [13.295, 10.919, 5.292], [13.692, 4.757, 3.713], [2.408, 4.753, 3.795], [13.572, 7.492, 7.107], [14.097, 5.794, 10.914], [11.635, 13.37, 10.034], [9.315, 7.083, 7.129], [7.971, 0.114, 10.217], [5.335, 8.228, 3.079], [8.763, 2.84, 7.184], [8.704, 3.168, 0.616], [5.949, 4.265, 12.458], [4.669, 0.29, 12.54], [1.842, 10.688, 8.615], [7.357, 12.807, 14.496], [5.787, 4.842, 6.059], [3.847, 11.448, 12.773], [0.595, 13.5, 10.834], [8.765, 10.043, 11.451], [0.025, 11.608, 14.8]]}}, "run_times": ["melt and quench on a learned NEP in LAMMPS, and an anneal on PET-MAD-S 1.6, 6 runs (98 to 102 atoms): 632 to 1,019 s each on 4 vCPUs (AMD EPYC, Intel Xeon).", "r²SCAN+rVV10 relaxation in VASP, 6 runs (98 to 102 atoms): 863 to 1,733 s each on 16 vCPUs (AMD EPYC, Intel Xeon).", "r²SCAN response to a field in VASP, with no result, 3 runs: 85 to 3,987 s each on 16 vCPUs (AMD EPYC, Intel Xeon).", "r²SCAN+rVV10 elastic constants in VASP, 6 runs (98 to 102 atoms): 1,463 to 2,861 s each on 16 vCPUs (AMD EPYC, Intel Xeon).", "HSE06 levels in VASP, 4 runs (98 to 102 atoms): 159 to 315 s each on 16 vCPUs (AMD EPYC, Intel Xeon).", "r²SCAN optical spectrum in VASP, 4 runs (98 to 102 atoms): 394 to 670 s each on 16 vCPUs (AMD EPYC, Intel Xeon).", "r²SCAN response to a field in VASP (98 atoms): 11,306 s on 16 vCPUs (Intel Xeon)."]}